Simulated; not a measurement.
{"formula": "AgAlTeS", "space_group": "Cc", "property": "infrared spectrum", "method": {"name": "r²SCAN+rVV10, from the harmonic vibrations at Γ and the Born charges, with the response to a field in r²SCAN", "program": "dft", "known_error": "In our tests of r²SCAN on 200 measured infrared and Raman lines of 41 crystals, half of the frequencies were within 1.6% and nine in ten within 7%, soft ones worst, but no intensity was compared with a measurement."}, "notes": ["By symmetry, the optical modes are 10A′ + 11A″, seen in both Raman and infrared spectra.", "Only a few kinds of bond are examined in naming a mode's motion, so it may also stretch others.", "The lines are at their harmonic, transverse frequencies. Stability away from Γ wasn't calculated. Intensities are areas, averaged over directions and for a mole of the formula as it's written. A relative one has the largest as 100. Brackets give the direction of the field that is absorbed. Only the main shares of the kinetic energy are given.", "The values leave out spin–orbit coupling.", "The remaining notes are on the crystal's structure and ground state.", "r²SCAN+rVV10 puts Cu's and Ag's filled d levels too high, so such a compound's gap is typically 0.6 to 1.1 eV too narrow, and can close."], "values": {"infrared_active_lines": 21, "strongest_line_cm-1": 429, "its_intensity_km_per_mol": 398, "total_intensity_km_per_mol": 1301, "highest_polar_longitudinal_frequency_cm-1": 466, "lines": [{"frequency_cm-1": 34, "symmetry": "A″ (∥ b)", "relative_intensity": 0, "raman_active": true, "kinetic_energy": "Ag 66%, Te 26%"}, {"frequency_cm-1": 35, "symmetry": "A′ (⊥ b)", "relative_intensity": 0, "raman_active": true, "kinetic_energy": "Ag 70%, Te 20%"}, {"frequency_cm-1": 57, "symmetry": "A″ (∥ b)", "relative_intensity": 0, "raman_active": true, "kinetic_energy": "Ag 86%"}, {"frequency_cm-1": 65, "symmetry": "A′ (⊥ b)", "relative_intensity": 0, "raman_active": true, "kinetic_energy": "Ag 52%, Te 32%"}, {"frequency_cm-1": 90, "symmetry": "A″ (∥ b)", "relative_intensity": 1, "raman_active": true, "kinetic_energy": "Ag 44%, Te 42%"}, {"frequency_cm-1": 97, "symmetry": "A′ (⊥ b)", "relative_intensity": 2, "raman_active": true, "kinetic_energy": "Ag 49%, Al 20%, S 19%"}, {"frequency_cm-1": 124, "symmetry": "A″ (∥ b)", "relative_intensity": 2, "raman_active": true, "kinetic_energy": "Te 71%, Ag 23%"}, {"frequency_cm-1": 129, "symmetry": "A′ (⊥ b)", "relative_intensity": 2, "raman_active": true, "kinetic_energy": "Te 69%, Ag 27%"}, {"frequency_cm-1": 135, "symmetry": "A″ (∥ b)", "relative_intensity": 0, "raman_active": true, "kinetic_energy": "Te 69%, Ag 30%"}, {"frequency_cm-1": 138, "symmetry": "A′ (⊥ b)", "relative_intensity": 2, "raman_active": true, "kinetic_energy": "Te 48%, Al 19%, S 16%"}, {"frequency_cm-1": 209, "symmetry": "A″ (∥ b)", "relative_intensity": 1, "raman_active": true, "kinetic_energy": "S 58%, Al 19%"}, {"frequency_cm-1": 218, "symmetry": "A′ (⊥ b)", "relative_intensity": 7, "raman_active": true, "kinetic_energy": "S 73%"}, {"frequency_cm-1": 221, "symmetry": "A″ (∥ b)", "relative_intensity": 1, "raman_active": true, "kinetic_energy": "S 89%"}, {"frequency_cm-1": 227, "symmetry": "A′ (⊥ b)", "relative_intensity": 7, "raman_active": true, "kinetic_energy": "S 78%"}, {"frequency_cm-1": 249, "symmetry": "A″ (∥ b)", "relative_intensity": 7, "raman_active": true, "kinetic_energy": "Al 41%, S 40%, Te 18%"}, {"frequency_cm-1": 299, "symmetry": "A′ (⊥ b)", "relative_intensity": 57, "raman_active": true, "kinetic_energy": "Al 82%, Te 17%"}, {"frequency_cm-1": 324, "symmetry": "A″ (∥ b)", "relative_intensity": 13, "raman_active": true, "kinetic_energy": "Al 92%"}, {"frequency_cm-1": 376, "symmetry": "A′ (⊥ b)", "relative_intensity": 38, "raman_active": true, "kinetic_energy": "Al 71%, S 28%", "motion": "stretches Al–S"}, {"frequency_cm-1": 395, "symmetry": "A″ (∥ b)", "relative_intensity": 63, "raman_active": true, "kinetic_energy": "S 59%, Al 40%", "motion": "stretches Al–S"}, {"frequency_cm-1": 412, "symmetry": "A″ (∥ b)", "relative_intensity": 21, "raman_active": true, "kinetic_energy": "Al 71%, S 29%", "motion": "stretches Al–S"}, {"frequency_cm-1": 429, "symmetry": "A′ (⊥ b)", "relative_intensity": 100, "raman_active": true, "kinetic_energy": "S 51%, Al 49%", "motion": "stretches Al–S"}]}, "structure": {"cell": {"a": 8.503, "b": 8.535, "c": 6.848, "beta": 125.71}, "sites": [["Ag", "4a", 0, 0.1505, 0], ["Al", "4a", 0.0387, 0.3913, 0.498], ["Te", "4a", 0.1625, 0.1333, 0.746], ["S", "4a", 0.1348, 0.3997, 0.2505]], "relaxed_in": "r²SCAN+rVV10", "starting_structure": "a calculated one from the Open Quantum Materials Database"}, "ground_state": {"method": "r²SCAN+rVV10", "program": "dft", "energy_above_hull_meV_per_atom": 61, "magnetic_order": "none"}, "notes_on_the_results": {"notes": ["The Born charges, as means over directions and each element's atoms, are 1.06 for Ag, 2.62 for Al, −1.49 for Te and −2.18 for S. A line's dipole needn't follow from the mean Born charges, since their principal values run from −2.14 to −0.92 for Te and from −3.00 to −1.54 for S."]}, "run_times": {"this_property": ["r²SCAN+rVV10 finite-difference Γ-point phonons with their ground state (8 atoms, 75 k-points): 74 s on 16 vCPUs (AMD EPYC).", "r²SCAN DFPT permittivity and Born charges with their ground state (8 atoms, 75 k-points, 320-point k-mesh for the density and further k-points of its own for the field's response): 60 s on 16 vCPUs (AMD EPYC).", "Together these used 36 vCPU-minutes."]}}